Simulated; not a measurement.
{"formula": "In2O3", "space_group": "Ia-3", "property": "the elastic constants, and the bulk, shear and Young's moduli, in a hybrid", "method": {"name": "small strains in a hybrid, starting from the crystal as relaxed in HSEsol", "program": "dft", "run_in": "HSEsol", "as_run": ["The DFT code strained the relaxed crystal in HSEsol. Its stresses are corrected for a coarse k-mesh by runs of r²SCAN."], "in_general": "The crystal is strained slightly along each independent direction, in the hybrid that relaxed it and its own magnetic order. Each cell's atoms are relaxed on a coarse k-mesh, and r²SCAN's change of stress on a fine one corrects for that, except in a magnetic or correlated insulator, or where a strain nearly closes r²SCAN's gap. The moduli are Hill's means at 0 K. The DFT code relaxes the crystal and each strained cell's atoms, and gives the stresses. Our own scripts combine them and fit the constants."}, "notes": ["The DFT code strained the relaxed crystal in HSEsol. Its stresses are corrected for a coarse k-mesh by runs of r²SCAN."], "structure": {"cell": {"a": 10.059}, "sites": [["In", "8a", 0, 0, 0], ["In", "24d", 0.2839, 0, 0.25], ["O", "48e", 0.0956, 0.1401, 0.6321]], "relaxed_in": "HSEsol", "starting_structure": "a measured one from the Crystallography Open Database"}, "values": {"bulk_modulus_in_GPa": 183, "shear_modulus_in_GPa": 69, "Young's_modulus_in_GPa": 184}, "notes_on_the_results": {"notes": ["Elastic constants in GPa (atoms relaxed under strains of about 1%): C₁₁ = 273, C₁₂ = 138, C₄₄ = 70.2.", "A polycrystal, by Hill's mean: bulk modulus 183 GPa, shear modulus 69.1 GPa, Young's modulus 184 GPa, Poisson's ratio 0.33.", "Held at the hybrid's lattice and not its own, and with its atoms relaxed, r²SCAN gives a bulk modulus of 193 GPa and a shear modulus of 65.4 GPa."]}, "run_times": {"this_calculation": ["r²SCAN relaxation in a fixed cell for the elastic constants, 3 runs (40 atoms, 32 k-points): from 37 s (4 steps) to 96 s (5 steps) on 16 vCPUs (AMD EPYC), summing to 3.1 min.", "HSEsol relaxation in a fixed cell for the elastic constants, 2 runs (40 atoms, 2×2×2 k-mesh): 4.3 min (4 steps) and 4.4 min (5 steps) on 16 vCPUs (AMD EPYC).", "r²SCAN single point for the elastic constants, 2 runs (40 atoms, 2×2×2 k-mesh): 11 s each on 4 vCPUs (AMD EPYC).", "r²SCAN single point for the elastic constants, 2 runs (40 atoms, 32 k-points): 7 to 8 s each on 16 vCPUs (AMD EPYC).", "Together these used 3.3 vCPU-hours."]}}